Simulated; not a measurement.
{"formula": "Ba(OH)Cl", "space_group": "Pnma", "property": "Seebeck coefficient against doping and temperature", "of": {"carriers": "electrons"}, "method": {"name": "Boltzmann equation at a constant relaxation time, on r²SCAN's bands with spin–orbit coupling", "program": "The DFT code and BoltzTraP2 26.3.1", "known_error": "In our only tests with gaps over 1 eV in r²SCAN, on three oxides and TiCoSb, whose gaps reach 2.2 eV, it fell short of all 14 measured coefficients, typically by a third. Our checks add no k-points between the lines that a note describes, so a value can occasionally be off by several times what they show, above all where many bands cross near an edge, as in a supercell."}, "notes": ["Each mass is that of one parabolic band with as many electrons and the same conductivity or Seebeck coefficient.", "The values without an axis are for grains of all orientations side by side.", "While one sign of carrier conducts, the coefficient depends on how the relaxation time changes with energy, and not on its length. The second set of values has scattering in proportion to the density of states, which in doped crystals missed measurements by more, nearly always falling short, and sometimes had the wrong sign.", "Doping only moves the Fermi level in the static crystal's bands, which is crude at 10²¹ per cm³. Phonon drag and polarons are left out, and whether the crystal can be so doped or so heated isn't calculated.", "The remaining notes are on the crystal's structure and ground state.", "The gap in r²SCAN is typically 20 to 30% too narrow, by our tests."], "structure": {"cell": {"a": 7.398, "b": 4.709, "c": 8.342}, "sites": [["Ba", "4c", 0.1886, 0.25, 0.1102], ["O", "4c", 0.3369, 0.25, 0.4281], ["H", "4c", 0.2106, 0.25, 0.4577], ["Cl", "4c", 0.493, 0.25, 0.8303]], "relaxed_in": "r²SCAN", "starting_structure": "a calculated one from the Materials Project"}, "values": {"net_doping_per_cm3": [1e+18, 1e+19, 1e+20, 1e+21], "seebeck_coefficient_microvolt_per_K": {"300 K": [-424, -231, -78, -42], "600 K": [-515, -319, -141, -76], "900 K": [-578, -381, -199, -107]}, "seebeck_coefficient_with_scattering_by_density_of_states_microvolt_per_K": {"300 K": [-379, -190, -51, 43], "600 K": [-465, -269, -95, 39], "900 K": [-514, -316, -130, 17]}, "seebeck_coefficient_by_axis_microvolt_per_K": {"a": {"300 K": [-424, -231, -78, -53], "600 K": [-515, -319, -143, -90], "900 K": [-584, -388, -207, -120]}, "b": {"300 K": [-425, -233, -81, -48], "600 K": [-520, -324, -148, -89], "900 K": [-590, -394, -213, -126]}, "c": {"300 K": [-423, -230, -77, -4], "600 K": [-510, -313, -132, -20], "900 K": [-559, -362, -173, -42]}}, "conductivity_over_relaxation_time_1e18_per_ohm_m_s": {"300 K": [0.048, 0.47, 4.6, 30], "600 K": [0.046, 0.46, 4.4, 29], "900 K": [0.042, 0.42, 4.0, 28]}, "conductivity_over_relaxation_time_by_axis_1e18_per_ohm_m_s": {"a": {"300 K": [0.053, 0.53, 5.1, 39], "600 K": [0.051, 0.51, 4.9, 38], "900 K": [0.048, 0.48, 4.6, 36]}, "b": {"300 K": [0.041, 0.41, 4.1, 33], "600 K": [0.041, 0.41, 4.0, 32], "900 K": [0.039, 0.39, 3.8, 31]}, "c": {"300 K": [0.048, 0.48, 4.5, 17], "600 K": [0.046, 0.45, 4.3, 17], "900 K": [0.04, 0.4, 3.7, 16]}}, "fermi_level_above_the_conduction_band_bottom_eV": {"300 K": [-0.06, 0.0, 0.13, 0.45], "600 K": [-0.18, -0.06, 0.11, 0.42], "900 K": [-0.32, -0.14, 0.07, 0.39]}, "conductivity_mass_in_electron_masses": {"300 K": [0.59, 0.59, 0.62, 0.95], "600 K": [0.62, 0.62, 0.64, 0.97], "900 K": [0.66, 0.67, 0.7, 1.0]}, "seebeck_mass_in_electron_masses": {"300 K": [0.58, 0.58, 0.59, 1.4], "600 K": [0.59, 0.59, 0.6, 1.3], "900 K": [0.64, 0.65, 0.68, 1.3]}, "highest_power_factor_over_relaxation_time_1e10_W_per_m_K2_s": {"300 K": 5.1, "600 K": 17, "900 K": 32}, "doping_at_that_power_factor_per_cm3": {"300 K": 1e+21, "600 K": 1e+21, "900 K": 1e+21}, "seebeck_coefficient_at_that_power_factor_microvolt_per_K": {"300 K": -42, "600 K": -76, "900 K": -107}, "with_a_coefficient_of_at_least_100_microvolt_per_K": {"highest_power_factor_over_relaxation_time_1e10_W_per_m_K2_s": {"300 K": 3.2, "600 K": 8.7}, "doping_at_that_power_factor_per_cm3": {"300 K": 4e+19, "600 K": 1e+20}, "seebeck_coefficient_at_that_power_factor_microvolt_per_K": {"300 K": -130, "600 K": -131}}, "gap_of_these_bands_eV": 5.63}, "ground_state": {"method": "r²SCAN", "program": "dft", "energy_above_hull_meV_per_atom": 0, "magnetic_order": "none"}, "notes_on_the_results": {"notes": ["The bands have a gap of 5.63 eV, against a gap of 5.65 eV without spin–orbit coupling.", "Within 0.3 eV of their bottom, the conduction bands have minima at Γ (one valley).", "The sums count the calculated bands' states within 1.2 eV of the band edges, with BoltzTraP2's limit on the Fermi function's argument (fd._FD_XMAX) set to 60. For the second set, our script finds the mean squared velocity at each energy in bins of 0.005 meV, on up to eight randomly shifted k-meshes.", "BoltzTraP2 interpolated the bands from 371 k-points that symmetry leaves distinct, and misses further points near the edges by about 1 meV. The crystal's lattice planes lie up to 8.3 Å apart, so each k-point near a band edge was put on a line of 12 across the zone, at right angles to those planes. As a check, the sums were repeated with lines of half as many, and with a Fourier series that is smoother from one line to the next, each time with other random shifts. That changes the given tables of Seebeck coefficients and conductivities by 3% or less, with a coefficient's size taken as at least 86 μV/K and at most 500.", "The highest power factor is sought among the dopings of 10¹⁷ to 10²¹ per cm³ that give the coefficient the carriers' own sign, and leave the Fermi level within 0.5 eV of the gap. At 300, 600 and 900 K it is still rising at one of those limits. At 300 and 600 K its coefficient is under 100 μV/K in size, so the carriers' own conduction of heat would leave a poor thermoelectric."]}, "run_times": {"this_property": ["r²SCAN+SOC single point with band energies, 3 runs (16 atoms, 45 k-points): from 13 s (bands at 27 k-points) to 21 s (bands at 85 k-points) on 16 vCPUs (AMD EPYC), summing to 50 s.", "r²SCAN+SOC single point with band energies, 2 runs (16 atoms, 45 k-points): 74 s (bands at 129 k-points) and 77 s (bands at 128 k-points) on 16 vCPUs (Intel Xeon).", "BoltzTraP2, band interpolation and Boltzmann transport, 3 runs (16 atoms, 18 bands): from 29 s to 33 s (both of those: 371 irreducible k-points) on 4 vCPUs (AMD EPYC), summing to 94 s.", "BoltzTraP2, band interpolation and search for valleys (16 atoms, 18 bands, 120 irreducible k-points): 3 s on 4 vCPUs (AMD EPYC).", "Together these used 60 vCPU-minutes."]}}